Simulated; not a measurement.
{"material": "amorphous SiO₂/largely crystalline HfO₂ with an oxide layer of 75% P and 25% Dy", "family": "dipole layers between amorphous silica and largely crystalline hafnia", "design": {"dopant": "Dy", "codopant": "P", "share": 75}, "added_cations_1e14_per_cm2": {"Dy": 1.81, "P": 5.44}, "method": "Learned potentials made this structure. NEP89 quenched the two films, and PET-MAD relaxed them, and then, with every mass set to 25 u, melted the middle of the stack at 5000 K, held it at 3200 K for 4.5 ps, cooled it to 1400 K in 9 ps and then to 100 K, and relaxed it. r²SCAN in our DFT code at 500 eV (PAW, Γ point, dipole correction) then relaxed it for up to 12 steps, towards 0.12 eV/Å. Atoms tagged 0 stayed where the potentials put them, and those tagged 2 moved as one body. The undoped stacks' and crystalline oxides' values were calculated beforehand in our DFT code, with the same PAW files. A threshold shift is the vacuum step of a blank, which is the same stack with a layer of HfO₂, less this stack's. The learned potential is poor for open 4f shells, so it melted Y in place of Dy, and only the DFT relaxation tells the two apart. There Dy is trivalent, with its 4f electrons held in the core, so their levels are left out of the gap. In trials with P alone, no chain of bonds joined the silica to the hafnia in 3 of 16 cells. The shift of such a cell is that of two separate faces with the oxide between them, and not of a bonded gate stack.", "check_against_measurements": "This method missed its check: for six elements, differences between mean shifts were 0.32 V off, where 0.25 was allowed and predicting no change gives 0.44. That supports a large change's direction, and not its size. The other quantities are unchecked. Measured with Dy alone, in other stacks: about −0.25 V from a 1 nm cap, of which an unknown share reached the interface (Van Elshocht et al., Journal of Vacuum Science and Technology B 27, 209, 2009). No measured shift was compared for P.", "limits": "There is no silicon channel, gate metal or fixed charge, and the layer was put at the interface by hand. The potentials have no explicit long-range electrostatics. PET-MAD's energies favour large dipoles more than r²SCAN's do, so it probably exaggerates differences between layers. The slab's free faces can set its gap. The melt's height is fixed by an assumed volume for each oxide, which the added thickness mostly repeats.", "note": "This is one small glass. Its step scatters from glass to glass by 0.6 to 1.2 V, depending on the layer, so only the mean of many is a prediction. A state's shares are as our DFT code divides it among the atoms, and another division would give other shares.", "caution": "Some of these results are doubtful; see the notes after them.", "zero_of_the_shifts": "The blank only adds HfO₂ to HfO₂, which should shift nothing, yet its vacuum step lies 0.26 ± 0.05 V from that of the stack with no layer, for an unknown cause. So the zero of these shifts is unsure by about that much, and those from the blank were mostly more negative than the measured ones.", "threshold_shift_of_all_cells_V": {"mean": -0.463, "standard_error": 0.103, "cells": 126, "mean_from_the_stack_with_no_layer": -0.189}, "r2SCAN": {"vacuum_step_hafnia_less_silica_eV": -0.343, "slab_gap_eV": 4.089, "highest_filled_state_shares": {"O": 0.96, "Si": 0.0, "Hf": 0.01, "Dy": 0.01, "P": 0.02}, "lowest_empty_state_shares": {"O": 0.39, "Si": 0.0, "Hf": 0.6, "Dy": 0.0, "P": 0.01}, "threshold_shift_V": -1.15, "largest_force_left_eV_per_angstrom": 0.08, "dopants": {"Dy": {"effective_coordination_number": 5.93, "oxygen_bond_angstrom": 2.308, "share_of_its_oxygens_on_Si": 0.08, "share_of_its_oxygens_on_Hf": 0.46}, "P": {"effective_coordination_number": 3.95, "oxygen_bond_angstrom": 1.543, "share_of_its_oxygens_on_Si": 0.0, "share_of_its_oxygens_on_Hf": 0.75}}, "Si_O_Si_bridges": 48, "oxygens_on_one_Si": 0, "O_O_bonds": 0}, "HSE06_on_that_structure": {"vacuum_step_hafnia_less_silica_eV": -0.38, "slab_gap_eV": 5.223}, "structure_from_the_learned_potentials": {"cell_angstrom": [10.5, 10.5, 30.0], "elements": "O Si Si O O Si Si O O Si O O Si O O O O O Si O O O O O O O O O Si O O Si O O O Si Si O O O Si O O O Si O O Si O O Si Si Si O Si O O O O Si O O Si Si Si O Si Si O O O O Hf Hf O Hf Hf O O O Hf Hf O O O O O O O O O O Hf O O O Hf Hf Hf O O O O O O Hf O Hf O O O O O O O O O Hf Hf Hf O O O Hf O O O Hf O O Hf Hf Hf O O Hf O O Hf O O Hf O Hf O Dy O O O O O O P O O P O O P O O O O Dy P P O O O P", "tags": "10001011111010010011000010101010111011110000100001011100011010100010011012111211221212221212222112122111222112121122222121111112121121222211112211111111111111111111111111", "positions_angstrom": [[10.27, 0.054, 9.96], [2.773, 7.508, 6.039], [5.548, 6.995, 6.843], [3.584, 1.217, 7.784], [2.576, 1.397, 10.142], [3.217, 6.475, 8.549], [10.371, 5.029, 10.556], [0.911, 0.97, 12.156], [4.408, 10.083, 9.904], [4.612, 9.791, 11.515], [8.241, 2.536, 9.156], [2.497, 7.604, 7.638], [2.449, 1.364, 11.768], [8.548, 8.969, 5.881], [0.393, 4.509, 6.617], [10.37, 8.994, 12.219], [6.854, 7.806, 7.355], [10.115, 5.268, 8.98], [3.942, 1.043, 9.328], [4.451, 8.2, 11.848], [9.142, 8.653, 8.451], [6.147, 5.694, 6.081], [2.276, 0.732, 5.651], [8.913, 0.657, 7.418], [2.873, 2.87, 12.243], [10.33, 0.14, 5.273], [1.364, 4.468, 10.861], [8.212, 4.478, 7.324], [10.227, 0.013, 11.588], [4.796, 1.503, 5.501], [9.195, 4.043, 11.094], [2.027, 4.667, 6.571], [3.056, 6.813, 10.087], [8.742, 0.315, 12.129], [5.148, 2.066, 9.728], [0.05, 9.358, 8.871], [5.308, 3.674, 9.499], [10.446, 3.345, 16.572], [6.094, 10.286, 11.964], [1.937, 7.623, 12.229], [6.69, 4.342, 6.782], [7.545, 0.778, 5.157], [4.416, 7.71, 5.886], [2.776, 3.269, 6.161], [7.342, 0.605, 11.351], [5.593, 3.934, 7.924], [2.401, 5.958, 5.603], [9.656, 5.201, 7.433], [9.346, 6.672, 6.822], [7.26, 2.21, 11.573], [8.824, 0.057, 5.886], [2.898, 4.26, 11.384], [0.587, 7.793, 11.371], [0.827, 8.298, 9.842], [1.202, 10.078, 5.979], [2.55, 5.073, 8.059], [4.798, 6.534, 8.203], [10.223, 6.44, 11.344], [3.93, 4.228, 10.121], [6.364, 1.635, 5.914], [6.604, 4.289, 10.272], [6.475, 1.238, 7.497], [7.868, 3.305, 10.549], [3.366, 1.736, 6.268], [7.773, 1.135, 8.48], [0.888, 9.844, 7.569], [3.327, 7.043, 11.659], [8.456, 7.984, 7.147], [6.737, 3.186, 5.669], [3.469, 5.53, 12.261], [7.448, 0.195, 9.767], [1.851, 8.677, 5.385], [2.771, 0.404, 19.06], [4.597, 2.188, 24.417], [7.931, 3.524, 16.937], [8.142, 3.605, 20.678], [4.688, 8.646, 20.77], [2.846, 1.04, 24.841], [10.062, 9.752, 21.132], [2.384, 1.946, 15.39], [2.844, 10.106, 23.314], [6.35, 10.104, 23.312], [2.754, 4.386, 21.089], [4.597, 3.441, 22.835], [2.895, 9.822, 21.113], [6.349, 8.731, 24.782], [9.847, 8.73, 24.793], [8.108, 8.693, 22.83], [7.06, 5.07, 19.004], [2.845, 6.292, 24.842], [6.106, 10.036, 21.007], [4.597, 0.717, 23.026], [9.844, 4.85, 23.318], [8.096, 5.969, 23.022], [6.348, 1.039, 24.84], [1.374, 1.586, 20.078], [6.026, 0.771, 19.222], [4.596, 7.439, 24.414], [2.935, 5.64, 19.37], [1.089, 8.693, 22.83], [8.099, 3.443, 22.833], [4.168, 1.626, 19.897], [6.845, 5.694, 15.845], [5.801, 2.258, 17.877], [1.096, 0.72, 23.025], [2.843, 4.852, 23.32], [4.595, 5.966, 23.027], [0.804, 3.447, 20.578], [9.332, 9.396, 18.204], [6.348, 3.481, 24.788], [4.442, 9.623, 18.942], [8.099, 0.72, 23.022], [9.482, 3.407, 18.912], [6.618, 2.231, 20.493], [1.096, 3.442, 22.838], [2.842, 8.732, 24.782], [6.347, 6.291, 24.84], [8.099, 2.187, 24.415], [6.347, 4.853, 23.317], [4.837, 3.348, 20.765], [4.598, 8.691, 22.83], [1.199, 9.662, 19.124], [1.575, 1.437, 17.568], [9.659, 7.249, 18.171], [8.204, 7.328, 14.224], [9.577, 2.087, 20.934], [9.829, 4.704, 21.197], [8.098, 7.439, 24.413], [6.385, 4.539, 21.316], [9.842, 3.479, 24.792], [10.094, 0.553, 19.713], [1.255, 8.459, 20.746], [1.093, 7.44, 24.414], [4.581, 4.564, 19.172], [9.844, 6.287, 24.842], [9.847, 10.101, 23.315], [9.846, 1.036, 24.843], [1.094, 5.967, 23.026], [2.07, 3.586, 16.688], [3.99, 4.058, 16.684], [3.016, 7.273, 20.565], [5.897, 4.137, 17.361], [2.846, 3.482, 24.793], [1.096, 2.186, 24.42], [1.674, 4.187, 18.714], [9.702, 8.846, 15.082], [3.483, 0.206, 12.286], [0.495, 6.994, 19.626], [8.236, 0.911, 18.592], [3.187, 10.386, 16.809], [7.964, 7.323, 19.268], [8.341, 7.701, 16.542], [9.312, 3.894, 17.421], [6.111, 8.061, 15.412], [8.517, 10.453, 16.096], [1.983, 0.7, 16.204], [5.679, 6.887, 18.051], [1.715, 5.45, 15.896], [7.311, 7.09, 15.462], [2.92, 7.703, 15.448], [9.508, 5.426, 17.508], [0.593, 7.59, 16.5], [2.732, 6.888, 17.714], [4.613, 8.481, 16.85], [8.169, 10.22, 17.544], [1.994, 6.895, 16.318], [0.944, 10.328, 15.552], [5.86, 6.987, 20.475], [6.705, 9.783, 17.763], [6.638, 6.571, 19.214]]}, "structure_after_r2SCAN": {"cell_angstrom": [10.5, 10.5, 30.0], "elements": "O Si Si O O Si Si O O Si O O Si O O O O O Si O O O O O O O O O Si O O Si O O O Si Si O O O Si O O O Si O O Si O O Si Si Si O Si O O O O Si O O Si Si Si O Si Si O O O O Hf Hf O Hf Hf O O O Hf Hf O O O O O O O O O O Hf O O O Hf Hf Hf O O O O O O Hf O Hf O O O O O O O O O Hf Hf Hf O O O Hf O O O Hf O O Hf Hf Hf O O Hf O O Hf O O Hf O Hf O Dy O O O O O O P O O P O O P O O O O Dy P P O O O P", "tags": "10001011111010010011000010101010111011110000100001011100011010100010011012111211221212221212222112122111222112121122222121111112121121222211112211111111111111111111111111", "positions_angstrom": [[10.273, 0.063, 9.935], [2.773, 7.508, 6.039], [5.548, 6.995, 6.843], [3.584, 1.217, 7.784], [2.577, 1.415, 10.156], [3.217, 6.475, 8.549], [10.37, 5.016, 10.553], [0.899, 0.984, 12.125], [4.394, 10.082, 9.887], [4.603, 9.786, 11.495], [8.244, 2.531, 9.154], [2.497, 7.604, 7.638], [2.451, 1.374, 11.791], [8.548, 8.969, 5.881], [0.393, 4.509, 6.617], [10.368, 8.983, 12.129], [6.854, 7.806, 7.355], [10.115, 5.268, 8.98], [3.931, 1.051, 9.335], [4.445, 8.203, 11.839], [9.142, 8.653, 8.451], [6.147, 5.694, 6.081], [2.276, 0.732, 5.651], [8.913, 0.657, 7.418], [2.882, 2.886, 12.233], [10.33, 0.14, 5.273], [1.367, 4.472, 10.849], [8.212, 4.478, 7.324], [10.225, 0.036, 11.558], [4.796, 1.503, 5.501], [9.206, 4.022, 11.087], [2.027, 4.667, 6.571], [3.06, 6.811, 10.087], [8.738, 0.278, 12.106], [5.146, 2.065, 9.728], [0.05, 9.358, 8.871], [5.31, 3.672, 9.502], [10.512, 2.97, 15.773], [6.082, 10.282, 11.951], [1.918, 7.625, 12.186], [6.69, 4.342, 6.782], [7.545, 0.778, 5.157], [4.416, 7.71, 5.886], [2.776, 3.269, 6.161], [7.333, 0.592, 11.345], [5.593, 3.934, 7.924], [2.401, 5.958, 5.603], [9.656, 5.201, 7.433], [9.346, 6.672, 6.822], [7.266, 2.194, 11.565], [8.824, 0.057, 5.886], [2.9, 4.267, 11.375], [0.599, 7.775, 11.294], [0.856, 8.291, 9.788], [1.202, 10.078, 5.979], [2.55, 5.073, 8.059], [4.798, 6.534, 8.203], [10.22, 6.442, 11.301], [3.933, 4.235, 10.11], [6.364, 1.635, 5.914], [6.611, 4.28, 10.266], [6.475, 1.238, 7.497], [7.87, 3.298, 10.554], [3.366, 1.736, 6.268], [7.773, 1.135, 8.48], [0.888, 9.844, 7.569], [3.33, 7.04, 11.67], [8.456, 7.984, 7.147], [6.737, 3.186, 5.669], [3.466, 5.529, 12.256], [7.445, 0.19, 9.757], [1.851, 8.677, 5.385], [2.821, 0.002, 18.335], [4.637, 1.772, 23.652], [7.996, 3.167, 16.121], [8.182, 3.197, 19.909], [4.728, 8.238, 20.019], [2.886, 0.623, 24.076], [10.105, 9.34, 20.371], [2.453, 1.562, 14.634], [2.884, 9.689, 22.549], [6.389, 9.688, 22.547], [2.797, 3.991, 20.337], [4.636, 3.025, 22.07], [2.933, 9.428, 20.344], [6.388, 8.315, 24.017], [9.887, 8.314, 24.028], [8.147, 8.277, 22.066], [7.131, 4.648, 18.25], [2.884, 5.876, 24.078], [6.14, 9.636, 20.253], [4.636, 0.3, 22.262], [9.884, 4.434, 22.553], [8.136, 5.552, 22.258], [6.387, 0.623, 24.075], [1.416, 1.178, 19.335], [6.063, 0.382, 18.505], [4.636, 7.022, 23.649], [2.959, 5.266, 18.65], [1.128, 8.276, 22.066], [8.139, 3.027, 22.069], [4.214, 1.243, 19.124], [6.948, 5.33, 14.967], [5.879, 1.925, 17.177], [1.135, 0.303, 22.26], [2.883, 4.436, 22.556], [4.635, 5.55, 22.263], [0.848, 3.032, 19.83], [9.382, 9.009, 17.424], [6.388, 3.064, 24.024], [4.491, 9.209, 18.2], [8.138, 0.303, 22.257], [9.526, 2.966, 18.117], [6.654, 1.83, 19.77], [1.135, 3.025, 22.073], [2.882, 8.315, 24.017], [6.386, 5.874, 24.076], [8.138, 1.77, 23.651], [6.386, 4.436, 22.552], [4.882, 2.976, 19.998], [4.637, 8.275, 22.066], [1.238, 9.265, 18.361], [1.697, 1.108, 16.843], [9.73, 6.842, 17.424], [8.326, 7.061, 13.48], [9.63, 1.687, 20.179], [9.87, 4.291, 20.421], [8.138, 7.022, 23.648], [6.425, 4.15, 20.543], [9.882, 3.062, 24.027], [10.141, 0.151, 18.971], [1.3, 8.063, 19.988], [1.133, 7.023, 23.65], [4.613, 4.215, 18.414], [9.883, 5.871, 24.078], [9.886, 9.684, 22.551], [9.886, 0.619, 24.078], [1.134, 5.551, 22.262], [2.138, 3.227, 15.952], [4.062, 3.671, 15.897], [3.063, 6.889, 19.844], [5.961, 3.772, 16.594], [2.886, 3.065, 24.028], [1.135, 1.769, 23.655], [1.734, 3.801, 17.948], [9.777, 8.549, 14.462], [3.476, 0.192, 12.268], [0.601, 6.574, 18.851], [8.266, 0.515, 17.885], [3.272, 10.02, 16.076], [8.048, 6.89, 18.54], [8.402, 7.3, 15.82], [9.376, 3.494, 16.64], [6.199, 7.709, 14.653], [8.537, 10.138, 15.384], [2.077, 0.345, 15.494], [5.82, 6.451, 17.217], [1.805, 5.105, 15.159], [7.406, 6.744, 14.676], [3.041, 7.339, 14.727], [9.59, 5.026, 16.778], [0.708, 7.24, 15.798], [2.856, 6.514, 16.979], [4.72, 8.106, 16.115], [8.201, 9.85, 16.822], [2.101, 6.54, 15.595], [1.003, 9.986, 14.897], [5.882, 6.589, 19.649], [6.745, 9.394, 17.03], [6.715, 6.153, 18.432]]}, "notes_on_the_results": {"known_limit": "Where our DFT code holds a lanthanide's 4f shell in the core, it uses pslibrary's PAW files with an added f projector. That projector was set by agreement with VASP, so a repeat in VASP isn't wholly independent. "}, "run_times": ["melt and quench of 2 cells with the learned potential PET-MAD, 64 runs (170 atoms): 3,767 to 6,128 s each on 4 vCPUs (AMD EPYC).", "r²SCAN relaxation in our DFT code, 128 runs (170 atoms): 126 to 942 s each on 16 vCPUs (AMD EPYC, Intel Xeon).", "HSE06 single point in our DFT code, 4 runs (170 atoms): 458 to 932 s each on 16 vCPUs (AMD EPYC, Intel Xeon)."]}